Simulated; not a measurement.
{"molecule": "AlMe3(NHMe2)", "what": "The cross section and rate for the ionisation of (dimethylamine)trimethylaluminium by electrons, with its polarisability, in the gas", "formula": "C5H16AlN", "ligands": {"Me": "methyl", "NHMe2": "dimethylamine"}, "about": "Each species is calculated as one molecule in vacuum, in its lowest form found. Molecules are chosen to fill series, and some have never been made.", "series": ["The ions of MMe3(NHMe2), in the gas", "The ions of Al(NHMe2)X3, in the gas", "The ions of AlMe3L (L neutral), in the gas"], "method": {"structure": "The lowest form found of the neutral, a singlet, from starts that the learned potential OrbMol-v2 proposed. It was relaxed in ωB97X-D3(BJ), in PySCF.", "cross_section": "The binary-encounter-Bethe (BEB) model of Kim and Rudd (Phys. Rev. A 50, 3954), a formula with no fitted constant, on the binding and kinetic energies of Hartree–Fock orbitals from PySCF 2.15.1. Those are in def2-TZVP. The level with the largest share (98%) of the orbital that ωB97X-D3(BJ)'s ion lacks is moved to ωB97M-V's vertical ionisation energy, as is any that lies above that, and the others keep Hartree–Fock's energies, which are often too deep. The rates depend strongly on those levels, so they're rougher than the peak. It's the total over all the ions that a collision gives, but leaves out excitation followed by autoionisation. Orbitals of like energies are listed together. Atoms beyond Ne have that basis uncontracted, and SBKJC core potentials, after Huo and Kim (Chem. Phys. Lett. 319, 576). Ionisation from those cores is left out.", "on_G₀W₀'s_levels": "The same sum, on ωB97X-D3(BJ)'s orbitals in that basis, with their binding energies from PySCF's G₀W₀ (density-fitted, by analytic continuation), and with no level moved. Each estimates a band of the photoelectron spectrum, without spin–orbit coupling, though beyond about 20 eV a real band often breaks up into satellites. Levels that DFT puts deeper than 40 eV only keep DFT's energies, and are marked so. A level's make-up is Löwdin's, in the free atoms' orbitals.", "dipole_and_polarisability": "ωB97M-V without its VV10 term, in PySCF, with all electrons in x2c-TZVPPall and diffuse functions. The polarisability is the electronic part alone, from the dipole in small static fields."}, "checks_against_measurements": ["On 13 measured peak cross sections of main-group molecules (etchants, CO2 and halides of Si, Ga, Ge and Sn), BEB on Hartree–Fock's levels is off by a mean of 1.54 Å² (20.6%), and it misses the limits that were set beforehand (20% in values, 50% in their differences, and 85% of those with the right sign). Its mean signed error is -9.8%, and its largest is 3.71 Å². Its differences between related molecules are 38% off, and 10 of the 11 that are clearly not zero have the right sign. On those 13, BEB on G₀W₀'s levels is off by 22.7%, and misses the limits too. On 7 more (alcohols, oxides of nitrogen and C2H2), which are too few to judge, the two are off by 12.5% and 20.6%, or 16.1% and 19.5% with a rough value for SiMe4.", "The rates, and the cross sections away from the peak, aren't checked.", "On 240 measured photoelectron bands up to 20 eV, of 50 small closed-shell molecules with no metal (matched in order), G₀W₀ is off by a mean of 0.24 eV (1.6%) and at most 1.0 eV, which passes the limit of 3% that was set beforehand. On 58 measured first bands of closed shells, many with heavy atoms, G₀W₀ is off by a mean of 0.15 eV (1.3%) and at most 0.5 eV, which passes the limit of 3% that was set beforehand. Radicals' aren't checked.", "On 16 measured polarisabilities (of hydrides, halides, three metallocenes and OsO4), ωB97M-V is off by a mean of 0.31 Å³ (3.6%), which passes the limit of 6% that was set beforehand, as do its trends. It had no case like this one, so this counts as unchecked."], "vertical_ionisation_energy_eV": {"ωB97M-V": 8.88, "PBE0-D3(BJ)": 8.58, "r²SCAN-D4": 8.41, "B2GP-PLYP-D3(BJ)": 8.84, "CCSD(T)": 9.0}, "Hartree–Fock_orbitals_[binding_eV,kinetic_eV,electrons]": [[9.8, 27.7, 4, "moved to the ionisation energy"], [11.7, 32.9, 2], [13.5, 25.5, 6], [13.9, 25.1, 8], [15.1, 32.4, 4], [15.9, 27.4, 2], [17.4, 35.0, 2], [18.4, 28.6, 2], [19.5, 31.7, 2], [24.0, 31.7, 6], [24.7, 37.0, 2], [26.9, 37.1, 2], [34.4, 47.1, 2], [305.0, 435.9, 10], [425.1, 601.9, 2]], "BEB_cross_section_Å²": {"10 eV": 0.431, "12 eV": 1.23, "15 eV": 3.12, "20 eV": 7.73, "30 eV": 14.3, "50 eV": 19.6, "70 eV": 20.5, "100 eV": 19.8, "200 eV": 15.4, "500 eV": 8.89, "1000 eV": 5.35}, "its_peak": {"eV": 70, "Å²": 20.5}, "BEB_rate_coefficient_for_Maxwellian_electrons_m³_per_s": {"kT = 2 eV": {"value": 6.6e-16, "with_the_methods'_highest_and_lowest_ionisation_energies": [6.2e-16, 8.7e-16]}, "kT = 3 eV": {"value": 4.7e-15, "with_the_methods'_highest_and_lowest_ionisation_energies": [4.6e-15, 5.6e-15]}, "kT = 5 eV": {"value": 2.9e-14, "with_the_methods'_highest_and_lowest_ionisation_energies": [2.8e-14, 3.2e-14]}, "kT = 10 eV": {"value": 1.5e-13, "with_the_methods'_highest_and_lowest_ionisation_energies": [1.4e-13, 1.5e-13]}}, "on_G₀W₀'s_levels": {"G₀W₀_levels_[binding_eV,kinetic_eV,electrons,make-up]": [[9.2, 28.3, 4, "76% C 2p"], [10.8, 35.2, 2, "43% C 2p, 32% N 2p"], [12.8, 26.2, 6, "58% C 2p, 40% H 1s"], [13.1, 25.2, 8, "54% C 2p, 33% H 1s"], [14.3, 32.7, 4, "49% C 2p, 35% H 1s"], [15.0, 27.8, 2, "60% C 2p, 37% H 1s"], [16.3, 36.2, 2, "46% C 2p, 31% N 2p"], [17.0, 28.4, 2, "45% C 2p, 26% N 2p"], [18.1, 32.6, 2, "37% N 2p, 33% C 2p"], [21.0, 32.4, 6, "50% C 2s, 40% H 1s"], [22.2, 38.1, 2, "36% H 1s, 28% C 2s"], [24.0, 38.3, 2, "48% C 2s, 30% H 1s"], [29.8, 47.8, 2, "48% N 2s"], [279.0, 435.5, 10, "99% C 1s", "DFT's"], [393.8, 601.4, 2, "100% N 1s", "DFT's"]], "BEB_cross_section_Å²": {"10 eV": 0.273, "12 eV": 1.11, "15 eV": 3.56, "20 eV": 8.68, "30 eV": 15.9, "50 eV": 21.4, "70 eV": 22.3, "100 eV": 21.3, "200 eV": 16.5, "500 eV": 9.5, "1000 eV": 5.71}, "its_peak": {"eV": 69, "Å²": 22.3}, "BEB_rate_coefficient_for_Maxwellian_electrons_m³_per_s": {"kT = 2 eV": 6.4e-16, "kT = 3 eV": 5e-15, "kT = 5 eV": 3.2e-14, "kT = 10 eV": 1.6e-13}, "agreement": "Its first level, at 9.20 eV, is 3% above ωB97M-V's vertical ionisation energy. Its peak is 9% above that on Hartree–Fock's levels, and its rate at kT = 3 eV is 5% above theirs."}, "in_ωB97M-V": {"dipole_moment_D": 4.86, "mean_polarisability_Å³": 15.1}, "atoms_in_ωB97X-D3(BJ)_Å": "Al 0.000 0.000 0.000; C -1.136 -0.526 1.537; H -1.245 0.321 2.238; H -2.165 -0.805 1.240; H -0.729 -1.365 2.129; C -0.667 1.540 -1.054; H -0.002 1.835 -1.885; H -1.672 1.368 -1.485; H -0.765 2.431 -0.408; C 1.960 -0.133 0.247; H 2.537 -0.016 -0.687; H 2.286 -1.076 0.721; H 2.301 0.677 0.918; C -0.051 -2.861 -0.719; N -0.396 -1.554 -1.306; C 0.242 -1.347 -2.618; H 1.028 -2.882 -0.519; H -0.309 -3.691 -1.399; H -0.584 -2.983 0.233; H -1.405 -1.510 -1.427; H -0.088 -0.386 -3.034; H -0.004 -2.161 -3.321; H 1.330 -1.310 -2.477", "run_times": ["ωB97X-D3(BJ) relaxations of a neutral species, with its vibrations, and its single points in four functionals and with spin–orbit coupling, and its ions at that structure, its Hartree–Fock orbitals and its dipole in small fields, in PySCF (23 atoms): 821 s on 8 vCPUs (AMD EPYC).", "ωB97X-D3(BJ) single points of a neutral and its cation, with the neutral's Hartree–Fock orbitals and G0W0 levels, in PySCF (23 atoms): 84 s on 8 vCPUs (Intel Xeon)."]}